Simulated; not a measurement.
{"formula": "CaCuGe2O6", "space_group": "P2_1/c", "property": "refractive index and optical absorption", "method": {"name": "r²SCAN by independent particles, moved to HSE06's gap, without excitons, local fields, phonons or spin–orbit coupling", "program": "dft", "known_error": "We have no test on magnets, and in our tests on 54 other crystals with direct gaps over 1.2 eV, it missed the refractive index measured below the gap by 3% on average."}, "notes": ["The onsets share the error of HSE06's gap. In our tests on nine magnetic oxides of copper, HSE06's gap was always wider than the measured one, by 1.4 eV on average.", "The remaining notes are on the crystal's structure and ground state.", "r²SCAN can choose the wrong magnetic order, or give one to a crystal that really has none."], "caution": "Some of these results are doubtful; see the notes after them.", "structure": {"cell": {"a": 10.115, "b": 9.236, "c": 5.188, "beta": 104.35}, "sites": [["Ca", "4e", 0.213, 0.0454, 0.0267], ["Cu", "4e", 0.2743, 0.661, 0.0258], ["Ge", "4e", 0.0073, 0.1488, 0.4193], ["Ge", "4e", 0.4487, 0.1507, 0.6517], ["O", "4e", 0.0608, 0.523, 0.822], ["O", "4e", 0.0999, 0.2522, 0.696], ["O", "4e", 0.1613, 0.6817, 0.2746], ["O", "4e", 0.3474, 0.0151, 0.7226], ["O", "4e", 0.3745, 0.635, 0.7589], ["O", "4e", 0.3978, 0.1912, 0.3038]], "relaxed_in": "r²SCAN", "starting_structure": "a measured one from the Crystallography Open Database"}, "values": {"refractive_index_at_long_wavelengths": 1.8, "electronic_permittivity": 3.24, "refractive_index_at_589_nm": 1.83, "refractive_index_at_589_nm_by_polarisation": {"at 39° from c": 1.8, "along b": 1.82, "at 25° from a": 1.85}, "birefringence_at_long_wavelengths": 0.047, "birefringence_at_589_nm": 0.052, "abbe_number": 44, "onset_of_direct_absorption_at_1_per_μm_eV": 4.18, "onset_above_band_gap_eV": 0.03, "onset_of_direct_absorption_at_10_per_μm_eV": 5.86, "direct_absorption_at_589_nm_per_μm": 0, "efficiency_of_an_ideal_solar_cell_0.5_μm_thick_by_direct_absorption_percent": 0.0}, "ground_state": {"method": "r²SCAN", "program": "dft", "energy_above_hull_meV_per_atom": 38, "magnetic_order": "antiferromagnetic"}, "notes_on_the_results": {"notes": ["Every transition is moved up by 2.61 eV, which makes the least direct gap 4.18 eV, as in HSE06. The band gap in HSE06 is 4.15 eV, and without phonons nothing is absorbed between the two.", "The transition across r²SCAN's least direct gap is weak: its Kane energy 2|p|²/m is 0.03 eV, as a mean over polarisations. That is summed over the 2 transitions within about 0.03 eV of the lowest. No transition at that point up to 3.0 eV higher has a mean Kane energy of 1 eV.", "The polarisations' onsets lie close together: their spread, from where one reaches 1 per μm to where all do, is 0.02 eV.", "Up to 11 eV, the mean ε₂, smoothed, has peaks of 0.46 at 4.4 eV and 1.3 at 6.2 eV.", "The shift exceeds the gap that it corrects, so the strength of the absorption near the edge is uncertain. Where that absorption is strong, the index is uncertain too, even at long wavelengths. In a magnet one shift for all transitions is crude, and those within an ion's own shell, which colour many such crystals, are missing.", "The remaining notes are on the crystal's structure and ground state.", "Without a U, the gap in r²SCAN of a compound with moments on an open d shell can be several times too narrow."]}, "run_times": {"this_property": ["HSE06 single point with band energies (80 atoms, 6 k-points, bands at 2 k-points, spin-polarised): 1.9 min on 32 vCPUs (AMD EPYC).", "r²SCAN single point with independent-particle optics (80 atoms, 48 k-points, 253 empty bands, spin-polarised): 92 min on 32 vCPUs (AMD EPYC).", "r²SCAN single point with independent-particle optics (80 atoms, 48 k-points, 1 k-point for the optics, 147 empty bands, spin-polarised): 3.4 min on 16 vCPUs (AMD EPYC).", "Together these used 51 vCPU-hours."]}}